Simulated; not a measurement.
{"formula": "K4N2Br3", "space_group": "C2/c", "property": "band gap", "method": {"name": "HSE06, without phonons or spin–orbit coupling", "program": "dft", "known_error": "We have no test on such magnets, and in our tests on 44 magnetic insulators of 3d metals HSE06 missed the measured gap by 0.7 eV on average."}, "notes": ["The remaining notes are on the crystal's structure and ground state.", "r²SCAN+rVV10 can choose the wrong magnetic order, or give one to a crystal that really has none."], "caution": "The crystal's structure or ground state is in some doubt; see the notes after the results.", "structure": {"cell": {"a": 15.352, "b": 8.781, "c": 8.165, "beta": 92.59}, "sites": [["K", "8f", 0.0506, 0.226, 0.0116], ["K", "8f", 0.2193, 0.4268, 0.303], ["N", "8f", 0.2243, 0.2908, 0.968], ["Br", "4e", 0, 0.5114, 0.25], ["Br", "8f", 0.1321, 0.1023, 0.3876]], "relaxed_in": "r²SCAN+rVV10", "starting_structure": "a calculated one from the Alexandria database"}, "values": {"band_gap_eV": 2.0, "gap_type": "direct", "valence_top_at": "Γ", "conduction_bottom_at": "Γ", "least_direct_gap_eV": 2.0, "sizes_of_the_largest_moments_within_atomic_spheres_μB": {"N": 0.15}}, "ground_state": {"method": "r²SCAN+rVV10", "program": "dft", "energy_above_hull_meV_per_atom": 63, "band_gap_eV": 0.85, "magnetic_order": "ferromagnetic", "kind_of_order_is_decided_in_this_method": false}, "notes_on_the_results": {"notes": ["Both edges belong to the majority spin.", "The remaining notes are on the crystal's structure and ground state.", "The magnetic order is undecided, since the lowest states are too close to rank with confidence."]}, "run_times": {"this_property": ["HSE06 single point with band energies (18 atoms, 18 k-points, bands at 5 k-points, spin-polarised): 61 s on 16 vCPUs (Intel Xeon)."]}}